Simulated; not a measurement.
{"formula": "La2Cu4AuSi3", "space_group": "P-4m2", "property": "plasma frequency and Fermi velocity", "method": {"name": "r²SCAN", "program": "The DFT code and BoltzTraP2 26.3.1", "known_error": "In our tests on 28 metals, its plasma frequencies missed the measured ones by 13% in the median and were mostly too high, most of all in the magnets Fe and FeSn, at 1.7 and 2.6 times the measured."}, "notes": ["BoltzTraP2 interpolated the bands from 300 irreducible k-points. The sums over the Fermi surface are at 300 K, without spin–orbit coupling. The plasma frequency is Drude's, unscreened. All electrons are taken to have one mean free path λ, which isn't calculated. Correlations that make electrons heavier are left out."], "values": {"plasma_frequency_eV": 4.26, "rms_fermi_velocity_1e5_m_per_s": 6.08, "resistivity_times_mean_free_path_1e-16_ohm_m2": 18.4, "lowest_plasma_frequency_eV": 3.36, "highest_plasma_frequency_eV": 4.65, "resistivity_times_mean_free_path_along_best_axis_1e-16_ohm_m2": 16.1, "resistivity_times_mean_free_path_along_worst_axis_1e-16_ohm_m2": 25.9}, "structure": {"cell": {"a": 4.223, "c": 9.904}, "sites": [["La", "2g", 0, 0.5, 0.2418], ["Cu", "1a", 0, 0, 0], ["Cu", "1b", 0.5, 0.5, 0], ["Cu", "2g", 0, 0.5, 0.6378], ["Au", "1c", 0.5, 0.5, 0.5], ["Si", "1d", 0, 0, 0.5], ["Si", "2g", 0, 0.5, 0.8757]], "relaxed_in": "r²SCAN", "starting_structure": "a calculated one from the Alexandria database"}, "ground_state": {"method": "r²SCAN", "program": "dft", "energy_above_hull_meV_per_atom": 70, "magnetic_order": "none"}, "notes_on_the_results": {"notes": ["The plasma frequency is 4.65 eV in the ab plane and 3.36 along c, with a root mean square of 4.26. On their own k-mesh, these sums have 0.33 states per eV and atom at the Fermi level.", "The resistivity times λ is 16.1 × 10⁻¹⁶ Ω m² in the ab plane and 25.9 along c, with a harmonic mean of 18.4."]}, "run_times": {"this_property": ["r²SCAN single point with band energies (10 atoms, 256 k-points, bands at 56 k-points): 23 s on 4 vCPUs (AMD EPYC).", "r²SCAN single point with band energies, 4 runs (10 atoms, 256 k-points): from 13 s (bands at 300 k-points) to 69 s (bands at 320 k-points) on 16 vCPUs, summing to 2.5 min.", "BoltzTraP2, band interpolation and Boltzmann transport, 3 runs (10 atoms, 6 bands): from 8 s (56 irreducible k-points) to 9 s (300 irreducible k-points) on 4 vCPUs (AMD EPYC), summing to 25 s.", "Together these used 44 vCPU-minutes."]}}